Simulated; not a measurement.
{"step": "Ir(CH2CHCHCH2)(Cp)* + O* → Ir(CH2CHCHCH2)* + cyclo[CH(O)CHCHCHCH]*", "abbreviations": {"Cp": "cyclopentadienyl, C5H5"}, "face": "Ir(100)", "about": "Part of a network of reactions for the thermal atomic layer deposition of Ir on itself. The slab was cut from the crystal at rev-vdW-DF2's lattice (a = 3.859 Å), and is 7.7 Å thick, with its lowest 60% of atoms held. In rev-vdW-DF2 its surface energy is 22% above that of the lowest face that was tried, (111). In rev-vdW-DF2's tests of this slab with Cl, CO and an adatom, a finer k-mesh than the energies' moved an energy of adsorption by up to 0.009 eV (0.5%), a wider cell (where the site was the same) by 0.02 eV (0.9%), and more held layers by 0.06 eV (3.3%), where the percentages are of those energies' mean size. This face is as it was cut. A real clean Ir(100) takes on a denser, nearly hexagonal top layer, which many adsorbates undo, and which wasn't calculated.", "method": "Plane-wave PAW DFT in our DFT code. rev-vdW-DF2 made the structures and vibrations, from starts that learned potentials proposed, and r²SCAN+rVV10, optB88-vdW and RPBE are single points on those structures. optB88-vdW is close kin to rev-vdW-DF2, so their agreement shows little, and RPBE has no dispersion, so it binds large fragments too weakly. A star marks what is adsorbed. Each fragment is alone in its cell on a clean face, where a film that grows is crowded and rough. Energies are electronic, with no zero-point energy unless they say so. The slab is Ir125, with its lowest 75 atoms held, in a cell of 1.86 nm² by 27.5 Å, with a dipole correction. Its k-mesh is 2×2 shifted for structures and 3×3 shifted for energies, which are extrapolated from a Gaussian smearing of 0.2 eV. Each energy had a search for lower electronic states. rev-vdW-DF2's also tested for a magnet, and the other methods have spin only where it found one. Wavenumbers are with the slab held still, so by the reduced mass the stretch of a bond to one of its atoms is too low, by up to about half where that atom is much the lighter. Reactants and products are each at their lowest found, and apart, from runs that aren't among those timed here. For a metal complex that any cycle doses, a whole silane, H2, O2, O3 and N2O, that is only among the forms in which it lands from the gas. Atoms count as bonded within 1.22 times the sum of their covalent radii plus 0.1 Å, and hollows of different stacking aren't told apart.", "search": "The learned potential PET-MAD began 64 scans, and refined the lowest. Another learned potential climbed from 32 copies of the lowest tops. DFT tried 3 of the lowest paths, and a lower one may exist. Moves between sites and conformers are taken to be faster than the step. One calculator jumped between all these structures, which is the likely cause of any warning on its trajectory's energy.", "known_errors": ["Against 15 barriers of small molecules on Ru, Rh, Ir and NiAl, derived from measurements (three are those of functionals that match molecular beams, one of them RPBE), the mean absolute error was 0.41 eV (46% of the mean size) in rev-vdW-DF2, 0.50 (55%) in r²SCAN+rVV10, 0.35 (39%) in optB88-vdW and 0.16 (18%) in RPBE. On average rev-vdW-DF2 put the 7 from the gas 0.56 eV (77%) too low, the 5 splittings on the surface 0.29 eV (31%) too low and the 3 recombinations 0.28 eV (22%) too high. In rev-vdW-DF2, 29 differences between them of over 0.2 eV (0.87 on average) were 58% off, and 86% had the right sign. So rev-vdW-DF2 missed our pass mark (0.2 eV and 25%, with differences under 50% off and 85% right in sign). RPBE met it. Trends between faces are barely tested. No measured case had a halogen, a precursor or a large ligand, or was on Mo or a silicide.", "In all 26 whole reactions that were checked against tabulated enthalpies (of metal halides, carbonyls and RuO₄), all four methods put the way from the gaseous precursor to the film too far uphill, by a mean 1.6 to 1.9 eV a molecule (47% to 57% of the mean size). Their spread doesn't show this error, and how it's shared among the steps is unknown.", "A random 162 steps were searched again on PET-MAD alone, about three times as hard and from another seed. In rev-vdW-DF2 its top was over 0.1 eV lower (about 14% of a typical barrier) in 24, and that much higher in 11. Only 10 of the lower ones were converged saddles that lead to the products, and those were at most 0.5 eV lower.", "As a test of the program alone, VASP made r²SCAN+rVV10 single points on the same structures for 1099 steps of smaller fragments without spin. Its barriers differed from our DFT code's by a mean 0.004 eV (0.6% of their mean size), and by at most 0.03."], "outcome": "On the lowest proposed path DFT couldn't converge this step's saddle, so the barrier is only an estimate, which may be too high or too low. The top is no stationary point: DFT relaxed it with its reacting coordinates held where PET-MAD's path was highest, and with springs on any other bond within the adsorbate that was about to part. Its distances from the slab were held too, as a first relaxation slid away from that point or was otherwise unsound. ", "reaction_energy_eV": {"rev-vdW-DF2": -3.67, "r²SCAN+rVV10": -3.96, "optB88-vdW": -3.62, "RPBE": -2.83, "range": "1.13 eV, 32% of their mean size (0.34 eV without RPBE)", "signs": "agree"}, "in_rev-vdW-DF2": {"apart": {"Ir(CH2CHCHCH2)(Cp)*": "C to 1 Ir (×5)", "O*": "O to 2 Ir", "Ir(CH2CHCHCH2)*": "Ir to 4 Ir; C to 1 Ir (×2)", "cyclo[CH(O)CHCHCHCH]*": "O to 2 Ir; C to 1 Ir (×4)"}, "at_the_top": {"bonds_to_the_slab_Å": {"C12–Ir(s)": [2.14], "C14–Ir(s)": [2.35], "C16–Ir(s)": [2.21], "C18–Ir(s)": [2.12], "C20–Ir(s)": [2.12], "O22–Ir(s)": [1.95, 1.95]}, "own_bonds_Å": {"Ir1–C2": 2.08, "Ir1–C5": 2.11, "C2–C5": 1.44, "Ir1–C7": 2.12, "C5–C7": 1.43, "Ir1–C9": 2.08, "C7–C9": 1.44, "Ir1–C14": 2.13, "C12–C14": 1.49, "C14–H15": 1.16, "C14–C16": 1.48, "C16–C18": 1.49, "C12–C20": 1.5, "C18–C20": 1.51}, "bader_charge_e": -0.6, "bader_charges_e": {"Ir1": 0.47, "C2": -0.05, "C5": -0.07, "C7": -0.07, "C9": -0.06, "C12": -0.12, "C14": -0.35, "C16": -0.14, "C18": -0.09, "C20": -0.1, "O22": -0.83}, "work_function_eV": {"clean": 5.81, "with_it": 4.18}, "d_band_centre_of_the_bonded_atoms_when_clean_eV": -2.03, "largest_move_of_a_slab_atom_Å": 0.15, "wavenumbers_cm-1": "31i 25i 22 32 63 66 97 150 171 231 298 349 401 428 431 432 453 480 488 509 559 623 647 715 724 779 794 800 811 832 851 873 879 891 897 913 923 926 977 989 997 1012 1017 1046 1142 1168 1173 1182 1216 1259 1267 1355 1398 1445 1459 2372 3001 3004 3005 3020 3025 3074 3075 3082 3087 3097"}}, "notes": ["Ir(CH2CHCHCH2)(Cp)* is taken as it lands from the gas, with no full bond from its Ir to the slab. A form with one may be much lower, and may be the one in which it lands on another face.", "Whatever has over nine atoms other than H is in a wider cell than the rest. Each energy is taken against its own cell's clean slab."], "run_times": ["a search for a fragment's poses with the learned potential PET-MAD (146 atoms): 1,692 s on 16 vCPUs (AMD EPYC).", "a search for a step's saddles with the learned potential PET-MAD (147 atoms): 7,920 s on 16 vCPUs (AMD EPYC).", "rev-vdW-DF2 search for a saddle and its ends in our DFT code, with the learned potential PET-MAD choosing the steps (147 atoms): 14,226 s on 16 vCPUs (AMD EPYC).", "rev-vdW-DF2 relaxation of a slab in our DFT code (125 atoms): 186 s on 16 vCPUs (Intel Xeon).", "a run of our DFT code that needed more memory, 2 runs (125 to 147 atoms): 194 to 365 s each on 16 vCPUs (AMD EPYC, Intel Xeon).", "rev-vdW-DF2 single point on a slab in our DFT code, with a search for lower electronic states, 2 runs (125 to 147 atoms): 457 to 1,316 s each on 32 vCPUs (AMD EPYC, Intel Xeon).", "r²SCAN+rVV10 single point on a slab in our DFT code, with a search for lower electronic states, 2 runs (125 to 147 atoms): 524 to 578 s each on 16 vCPUs (AMD EPYC).", "optB88-vdW single point on a slab in our DFT code, with a search for lower electronic states, 2 runs (125 to 147 atoms): 178 to 218 s each on 16 vCPUs (AMD EPYC).", "RPBE single point on a slab in our DFT code, with a search for lower electronic states, 2 runs (125 to 147 atoms): 163 to 165 s each on 16 vCPUs (AMD EPYC).", "rev-vdW-DF2 single point on a slab in our DFT code, with a search for lower electronic states (125 atoms): 92 s on 16 vCPUs (AMD EPYC).", "searches for saddles and their ends with a learned potential, and not DFT (147 atoms): 49 s on one shared H100.", "rev-vdW-DF2 relaxation of a held top in our DFT code, with the learned potential PET-MAD choosing the steps (147 atoms): 263 s on 16 vCPUs (Intel Xeon).", "rev-vdW-DF2 force constants of an adsorbate by finite differences in our DFT code, 4 runs (147 atoms): 1,964 to 2,549 s each on 16 vCPUs (AMD EPYC, Intel Xeon)."]}